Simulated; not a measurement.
{"reaction": "ZrF4(NH3) → ZrF4 + NH3", "what": "Loss of NH3 from amminetetrafluorozirconium as a neutral molecule, in the gas", "ligands": {"NH3": "ammine"}, "about": "Each species is calculated as one uncharged molecule in vacuum, in its lowest form found, whatever its form in a real solid, liquid or vapour. Molecules are chosen to fill series, and some have never been made.", "series": ["Loss of NH3 from MF4(NH3) as a neutral molecule, in the gas", "Loss of L from ZrF4L as a neutral molecule, in the gas", "Loss of NH3 from Zr(NH3)Z4 as a neutral molecule, in the gas"], "method": {"program": "The DFT code, in Gaussian basis sets, with all electrons and scalar relativity (X2C).", "structures": "Shapes, conformers and spins were searched with the learned potential OrbMol-v2. The lowest few of each spin were then relaxed in PBE0-D3(BJ), which also gave the harmonic vibrations. That used x2c-TZVPPall on C and H, and the energies' basis on other atoms.", "energies": "Single points on those structures, each with a search for lower electronic states, in x2c-TZVPPall (quadruple zeta from K on) with added diffuse functions, and with no counterpoise correction. Open shells are unrestricted, and so is a singlet where that lowers it. Each species has the spin that is lowest in ωB97M-V, which is the main method. ωB97M(2) is a double hybrid.", "CCSD(T)": "On restricted Hartree–Fock orbitals, in x2c-TZVPPall, plus MP2's change on going to x2c-QZVPPall with added diffuse functions. Hf to Hg instead have cc-pwCVTZ-PP and cc-pwCVQZ-PP, with core potentials. The valence is correlated, with any shells just under it, and the rest is frozen. It isn't extrapolated to a complete basis.", "thermal_terms": "An ideal gas at 1 bar, of rigid rotors with PBE0-D3(BJ)'s unscaled harmonic vibrations. The entropy of modes under about 100 cm⁻¹ is damped by Grimme's formula. Only one conformer counts, so entropies and free energies of floppy molecules are rough. All the methods share these terms, and the spin–orbit shift.", "charges_and_bond_orders": "Intrinsic charges and spin populations come from the DFT code's own form of intrinsic atomic orbitals, and bond orders are Wiberg–Mayer indices in similar orbitals.", "spin_orbit_coupling": "Its shift is that of self-consistent two-component PBE0, in a triple-zeta basis with spin–orbit core potentials on heavy atoms. A light degenerate radical has its first-order lowering instead, and a free F, Cl or Br atom has its hydride's shift plus that lowering (an atom's from the DFT code's built-in PBE atom)."}, "check_against_measurements": "This reaction counts as unchecked, as the check had too few cases like it. On 25 measured binding enthalpies of neutral ligands (mostly CO on transition metals, and amines and ethers on group 13), ωB97M-V is off by a mean of 13 kJ/mol (12%), and misses the marks that were set beforehand.", "check_of_the_search": "Of 139 random reactions that were searched again, with 2.5 times the effort and other random starts, 0 of 263 species and 2 of 32 saddles came out over 4 kJ/mol lower. The largest fall in a barrier was 41 kJ/mol (13%). The reaction enthalpies moved by a mean of 0.1 kJ/mol (0.04%). That leaves out 1 whose repeat hadn't ended.", "products_less_reactants": {"enthalpy_at_298_K_kJ_per_mol": {"ωB97M-V": 93.4, "PBE0-D3(BJ)": 89.8, "r²SCAN-D4": 91.4, "ωB97M(2)": 93.8, "CCSD(T)": 95.5}, "agreement": "The 5 values agree on its sign. They span 6 kJ/mol, or 6% of ωB97M-V's.", "its_parts_kJ_per_mol": {"ωB97M-V electronic energy": 101.4, "spin–orbit shift": 0.0, "PBE0-D3(BJ) zero-point energy": -10.0, "heating to 298 K": 1.9}, "PBE0-D3(BJ)_entropy_at_298_K_J_per_mol_K": 126, "ωB97M-V_Gibbs_energy_at_1_bar_kJ_per_mol": {"298 K": 56, "500 K": 29, "700 K": 3}, "D3(BJ)_dispersion's_part_of_PBE0's_value_kJ_per_mol": 6.5}, "the_broken_bond_in_PBE0-D3(BJ)": {"ligand": "NH3", "distances_Å": {"Zr–N": 2.458}, "bond_order": 0.29, "relaxed_force_constant_N_per_m": 79, "ligand's_intrinsic_charge_e": 0.16, "ligand's_Bader_charge_e": 0.09, "electronic_energy_to_part_the_unrelaxed_fragments_kJ_per_mol": 118, "their_relaxation_afterwards_kJ_per_mol": {"the rest": -20, "the ligand": 0}}, "ceilings_on_the_rate": {"method": "A rough ceiling, as no path was searched: the equilibrium constant, times the rate at which the two products would rejoin if every collision of hard spheres 5 Å across did so, and at most kT/h. A barrier to rejoining, a change of spin or the need to line up makes the real rate lower, perhaps by powers of ten. It's the forward rate alone, in the high-pressure limit, so a small molecule at a reactor's pressure can be far slower, and a surface far faster. The rates aren't checked against measurements, and an error of 10 kJ/mol changes one 8-fold at 300 °C. The methods share their entropies, whose error can be tenfold too, and isn't in the spread.", "200 °C": {"log10_of_the_rate_per_s": {"ωB97M-V": 6.4, "PBE0-D3(BJ)": 6.8, "r²SCAN-D4": 6.6, "ωB97M(2)": 6.3, "CCSD(T)": 6.1}, "spread_across_methods_in_powers_of_ten": 0.6, "in_ωB97M-V": {"set_by": "the products' parting", "ΔH_kJ_per_mol": 91, "log10_of_the_prefactor_of_exp(−ΔH/RT)_per_s": 16.5}}, "300 °C": {"log10_of_the_rate_per_s": {"ωB97M-V": 8.2, "PBE0-D3(BJ)": 8.5, "r²SCAN-D4": 8.3, "ωB97M(2)": 8.1, "CCSD(T)": 8.0}, "spread_across_methods_in_powers_of_ten": 0.5, "in_ωB97M-V": {"set_by": "the products' parting", "ΔH_kJ_per_mol": 90, "log10_of_the_prefactor_of_exp(−ΔH/RT)_per_s": 16.4}}, "400 °C": {"log10_of_the_rate_per_s": {"ωB97M-V": 9.4, "PBE0-D3(BJ)": 9.7, "r²SCAN-D4": 9.5, "ωB97M(2)": 9.4, "CCSD(T)": 9.2}, "spread_across_methods_in_powers_of_ten": 0.4, "in_ωB97M-V": {"set_by": "the products' parting", "ΔH_kJ_per_mol": 89, "log10_of_the_prefactor_of_exp(−ΔH/RT)_per_s": 16.3}}}, "species": [{"species": "ZrF4(NH3)", "name": "amminetetrafluorozirconium", "formula": "H3F4NZr", "spin": "singlet", "starts_relaxed": {"by the learned potential": 32, "by DFT, until clearly higher": 3}, "in_PBE0-D3(BJ)": {"bonds_to_the_centre": [{"ligand": "F", "count": 4, "distances_Å": {"Zr–F": 1.915}, "bond_order": 0.79, "relaxed_force_constant_N_per_m": 354, "ligand's_intrinsic_charge_e": -0.53}, {"ligand": "NH3", "count": 1, "distances_Å": {"Zr–N": 2.458}, "bond_order": 0.29, "relaxed_force_constant_N_per_m": 79, "ligand's_intrinsic_charge_e": 0.16}], "angles_degrees": {"F–Zr–F": [100, 101, 117], "F–Zr–N": [79, 80, 180]}, "centre's_charge_e": {"intrinsic": 1.93, "Bader": 2.79}, "dipole_moment_D": 5.31, "highest_filled_level_eV": -10.27, "orbital_gap_eV": 9.4, "zero_point_energy_kJ_per_mol": 121.8, "entropy_at_298_K_J_per_mol_K": 389, "strongest_harmonic_infrared_bands_[cm⁻¹,km/mol]": [[624, 101], [653, 633], [1189, 193], [1660, 50], [3623, 73]], "atoms_Å": "Zr 0.000 0.000 0.000; F 1.548 -0.254 -1.098; F -1.653 0.347 -0.902; F -0.300 -1.785 0.599; F 0.268 0.886 1.676; N 0.387 2.302 -0.767; H 0.565 2.923 0.014; H -0.417 2.659 -1.270; H 1.187 2.350 -1.388"}}, {"species": "ZrF4", "name": "zirconium tetrafluoride", "formula": "F4Zr", "spin": "singlet", "starts_relaxed": {"by the learned potential": 16, "by DFT, until clearly higher": 3}, "in_PBE0-D3(BJ)": {"bonds_to_the_centre": [{"ligand": "F", "count": 4, "distances_Å": {"Zr–F": 1.891}, "bond_order": 0.84, "relaxed_force_constant_N_per_m": 410, "ligand's_intrinsic_charge_e": -0.49}], "angles_degrees": {"F–Zr–F": [109, 110]}, "centre's_charge_e": {"intrinsic": 1.98, "Bader": 2.78}, "dipole_moment_D": 0.0, "highest_filled_level_eV": -12.21, "orbital_gap_eV": 11.0, "zero_point_energy_kJ_per_mol": 21.3, "entropy_at_298_K_J_per_mol_K": 322, "strongest_harmonic_infrared_bands_[cm⁻¹,km/mol]": [[173, 78], [680, 639]], "atoms_Å": "Zr 0.000 0.000 0.000; F -0.240 1.356 -1.296; F 0.973 0.693 1.466; F 0.957 -1.440 -0.766; F -1.689 -0.608 0.596"}}, {"species": "NH3", "name": "ammonia", "formula": "H3N", "smiles": "N", "spin": "singlet"}], "run_times": ["search over shapes, conformers and spins, with the learned potential OrbMol-v2, 3 runs (4 to 9 atoms): 11 to 35 s each on 4 vCPUs (AMD EPYC).", "PBE0-D3(BJ) relaxations and vibrations, in the DFT code, 3 runs (4 to 9 atoms): 7 to 293 s each on 4 vCPUs (AMD EPYC).", "single points in four functionals, with PBE0's charges and bond orders, in the DFT code, 3 runs (4 to 9 atoms): 15 to 93 s each on 4 vCPUs (AMD EPYC).", "PBE0 single points without and with spin–orbit coupling, in the DFT code, 3 runs (4 to 9 atoms): 3 to 13 s each on 4 vCPUs (AMD EPYC).", "CCSD(T) in a triple-zeta basis, and MP2 in a quadruple-zeta one, in the DFT code (9 atoms): 70 s on 16 vCPUs (AMD EPYC).", "CCSD(T) in a triple-zeta basis, and MP2 in a quadruple-zeta one, in the DFT code (5 atoms): 29 s on 8 vCPUs (AMD EPYC).", "CCSD(T) in a triple-zeta basis, and MP2 in a quadruple-zeta one, in the DFT code (4 atoms): 3 s on 4 vCPUs (AMD EPYC).", "PBE0-D3(BJ) single points of the two unrelaxed fragments, in the DFT code (5 atoms): 11 s on 4 vCPUs (AMD EPYC)."]}